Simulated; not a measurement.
{"formula": "YPtP", "space_group": "P-6m2", "property": "phonon-limited electrical resistivity", "method": {"name": "Harmonic phonons and their coupling to the electrons by linear response in PBEsol, with spin–orbit coupling, and then the Boltzmann equation, whose result our own script scales to the converged plasma energy", "program": "dft", "known_error": "In our tests on 16 heavy metals it gave 0.6 to 1.3 times the measured resistivities, and typically 0.85 times."}, "notes": ["The mesh of phonons stands for a supercell 12 Å wide. The electrons' smearing of 0.4 eV, with which the phonons were calculated, can hide a weak charge-density wave. For the sums over the Fermi surface, the phonons and their coupling were interpolated onto a much denser mesh.", "The resistivity that is given without an axis is the inverse of the conductivity's mean over directions, the mean free path is a mean too, and the plasma energy a root mean square.", "In our tests on 19 superconductors, which were without spin–orbit coupling, λ in PBEsol missed the value inferred from experiment by a factor of 1.4 on average.", "It's in PBEsol since the DFT code's linear response in r²SCAN doesn't take spin–orbit coupling."], "caution": "Some of these results are doubtful; see the notes after them.", "structure": {"cell": {"a": 4.101, "c": 3.92}, "sites": [["Y", "1a", 0, 0, 0], ["Pt", "1d", "1/3", "2/3", 0.5], ["P", "1f", "2/3", "1/3", 0.5]], "relaxed_in": "r²SCAN", "starting_structure": "a calculated one from the Materials Project"}, "values": {"resistivity_300K_microohm_cm": 31, "resistivity_by_axis_300K_microohm_cm": {"a": 32, "c": 28}, "resistivity_rise_300K_percent_per_K": 0.36, "resistivity_77K_microohm_cm": 5.2, "resistivity_of_8nm_wire_along_best_of_three_axes_300K_microohm_cm": 37, "current_weighted_mean_free_path_300K_nm": 6.0, "drude_lifetime_300K_fs": 8.7, "electronic_thermal_conductivity_by_wiedemann_franz_300K_W_per_m_K": 24, "plasma_energy_eV": 4.3, "plasma_energy_by_axis_eV": {"a": 4.3, "c": 4.3}, "root_mean_square_fermi_speed_1e6_m_per_s": 0.57, "states_of_both_spins_at_fermi_level_per_eV_per_atom": 0.4, "electron_phonon_coupling_lambda": 0.47, "transport_electron_phonon_coupling": 0.5, "phonon_energy_below_which_half_of_the_transport_coupling_lies_meV": 15, "phonon_energy_below_which_half_of_the_resistivity_at_77K_lies_meV": 13}, "ground_state": {"method": "r²SCAN", "program": "dft", "energy_above_hull_meV_per_atom": 0, "magnetic_order": "none"}, "notes_on_the_results": {"notes": ["The values aren't for the structure given, but for the one to which it relaxes again in PBEsol without spin–orbit coupling, where its volume is 2.6% smaller.", "In μΩ cm, the resistivity is 1207 times the transport coupling, λ_tr, over the square of the plasma energy in eV, times 0.96 for how fully 300 K excites the phonons, and times 0.97 for the rest: the current favours the states that scatter least, and the bands change within kT of the Fermi level. The rise with temperature and the value at 77 K are by Ziman's formula, which at 77 K lay 10 to 80% above the full Boltzmann equation in our tests.", "The wire is a square one along c, the best of three directions at right angles, whose walls scatter every electron diffusely. Wires in other directions may differ: in our two tests on cubic metals, they gave up to 7% more in NiAl, and about twice as much in ReO₃.", "The mean free path isn't scaled to the converged plasma energy, and its convergence with the mesh for the Fermi surface wasn't checked. With an eighth of the points on the mesh for the Fermi surface, the resistivity comes out 2% higher, and changes by up to 3% along single directions, and the wire's differs by 2%. The full mesh's density of states is within 3% of the converged one. The phonons' own mesh wasn't refined. The phonons were calculated directly at none of the wavevectors that would double the primitive cell, so an instability there could be missed."]}, "run_times": {"this_property": ["PBEsol single point (3 atoms, 6×6×6 k-mesh): 4 s on 4 vCPUs (AMD EPYC).", "PBEsol relaxation, 2 runs (3 atoms): 11 s (810 k-points, 5 steps) and 17 s (4,352 k-points, 6 steps) on 4 vCPUs (AMD EPYC).", "PBEsol+SOC DFPT electron–phonon coupling with its ground state, Boltzmann resistivity and Eliashberg equations (3 atoms, 9×9×9 k-mesh, 3×3×3 q-mesh, 26×26×26 fine k- and q-mesh): 16 min on 60 vCPUs (Intel Xeon).", "Together these used 16 vCPU-hours."]}}